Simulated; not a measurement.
{"formula": "Zr2Pd9Sb", "space_group": "P4/mmm", "property": "Mössbauer parameters", "of": {"nucleus": "121Sb"}, "method": {"name": "r²SCAN", "program": "dft", "known_error": "In our tests its isomer shifts missed 16 measured ones by 0.5 mm/s on average, and its quadrupole couplings missed 83 measured ones of various elements, three of them Sb's, by 10% in the median."}, "notes": ["The parameters are for atoms at rest. Velocities are for the γ ray of 37.13 keV. The coupling is eQVzz, for the ground level's tabulated quadrupole moment Q of −543 mb (Stone, IAEA, INDC(NDS)-0833, 2021).", "The isomer shift is against InSb, from the density at the nucleus by a straight line that is fitted to the measured shifts of 16 sites. In our tests that line put InSb itself at +0.47 mm/s, and not at zero. How well it ranks similar crystals hasn't been tested.", "Spin–orbit coupling is left out, which can move the gradients at and beside Sb. In our tests it moved some heavy elements' by next to nothing, and Bi's in Bi₂Se₃ by over half."], "values": {"sites": {"Sb": {"isomer_shift_mm_per_s": 0.74, "quadrupole_coupling_mm_per_s": -2.21, "Vzz_1e21_V_per_m2": 5.04, "asymmetry": 0, "Vzz_axis": "along c"}}}, "structure": {"cell": {"a": 4.003, "c": 12.046}, "sites": [["Zr", "2g", 0, 0, 0.3338], ["Pd", "1c", 0.5, 0.5, 0], ["Pd", "2e", 0, 0.5, 0.5], ["Pd", "2h", 0.5, 0.5, 0.3352], ["Pd", "4i", 0, 0.5, 0.1715], ["Sb", "1a", 0, 0, 0]], "relaxed_in": "r²SCAN", "starting_structure": "a calculated one from the Alexandria database"}, "ground_state": {"method": "r²SCAN", "program": "dft", "energy_above_hull_meV_per_atom": 22, "magnetic_order": "none"}, "notes_on_the_results": {"notes": ["By Löwdin's projections, Sb's valence shell holds 1.62 s and 3.30 p electrons, of which the p orbital along the axis of Vzz holds 1.08 electrons, and the two across it 1.11 each on average. These counts move charge from anions to cations, so they compare only between sites with like neighbours, and to about 0.03 electron. In our tests an imbalance of under 0.2 electron followed the gradient poorly. In a few test crystals an s electron was worth about −19 mm/s of shift, and a p electron +1."]}, "run_times": {"this_property": ["r²SCAN single point with electric field gradients (12 atoms, 968 k-points): 15 s on 16 vCPUs (AMD EPYC).", "r²SCAN single point with electric field gradients (12 atoms, 432 k-points): 20 s on 4 vCPUs (AMD EPYC).", "r²SCAN single point (12 atoms, 432 k-points): 20 s on 4 vCPUs (AMD EPYC).", "Together these used 6.7 vCPU-minutes."]}}